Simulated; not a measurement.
{"formula": "SrCa2Si3O9", "space_group": "P-1", "property": "relaxed structure and formation energy", "method": {"name": "r²SCAN", "program": "dft", "known_error": "On oxides and halides in our tests, it missed measured formation enthalpies by 0.07 eV per atom and volumes by 1% on average. Its competing phases and elements may have used any of our builds. Put on one zero, their energies agreed within 0.13 meV per atom in nine of ten, but about one magnetic run in fifty ended in another state."}, "notes": ["A learned potential took the relaxation's first steps, and DFT finished it. No distortion of lower symmetry was looked for, except any that an order of spins or orbitals brings, so the crystal may be unstable against one.", "The hull is built from a list of measured and predicted phases of these elements, in the same method. Most of those were relaxed by a learned potential and then loosely by DFT, which in a few left the potential's cell as it was.", "A label such as Ca1 counts that element's sites, in the structure's order.", "The formation energy is relative to fcc Sr (ferromagnetic in r²SCAN, unlike the real metal; the moments lower that metal by about 8 meV per Sr atom), fcc Ca, diamond Si and O₂ molecules.", "Our list of phases has no other structure of this formula, so none was compared.", "The gap in r²SCAN is typically 20 to 30% too narrow, by our tests."], "values": {"formation_energy_eV_per_atom": -3.273, "energy_above_hull_meV_per_atom": 2, "cohesive_energy_eV_per_atom": 6.31, "band_gap_eV": 5.43, "gap_is_direct": true, "least_direct_gap_eV": 5.43, "density_g_per_cm3": 3.43, "volume_Å3_per_atom": 12.79, "magnetic_order": "none", "dimensions_of_bonding": 3, "is_polar": false, "nearest_neighbours_Å": {"Si–O": 1.59, "Ca–O": 2.31, "Sr–O": 2.42}, "neighbours": {"Sr": "8 O (7 at 2.42 to 2.81 and 1 at 3.26 Å) and 3 Si (1 at 3.20, 1 at 3.22 and 1 at 3.23 Å) [2 more O at 3.49 to 3.51 Å]", "Ca1": "8 O at 2.33 to 2.70 Å [1 more O at 3.27 Å]", "Ca2": "6 O at 2.31 to 2.46 Å [CaO₆ octahedron, angles 79 to 100°]", "Si1, Si2 and Si3": "4 O at 1.59 to 1.69 Å [SiO₄ tetrahedron, angles 101 to 118°]", "O1 and O6": "2 Si at 1.66 to 1.69 Å (121 to 125° apart) and 1 Ca at 2.63 to 2.70 Å", "O2": "2 Si at 1.68 Å (121° apart) and 2 Sr at 2.81 and 3.26 Å", "O3, O5 and O9": "1 Si at 1.59 to 1.61 Å, 2 Ca at 2.31 to 2.41 Å and 1 Sr at 2.61 to 2.78 Å", "O4": "1 Si at 1.59 Å, 1 Sr at 2.42 Å and 2 Ca at 2.51 and 2.70 Å", "O7": "1 Si at 1.60 Å, 1 Ca at 2.31 Å and 2 Sr at 2.58 and 2.65 Å", "O8": "1 Si at 1.60 Å and 3 Ca (1 at 2.43, 1 at 2.45 and 1 at 2.46 Å)"}, "shortest_distances_of_other_pairs_Å": {"Si–Si": 2.91, "Ca–Si": 3.21, "Ca–Ca": 3.53, "Sr–Ca": 3.78}, "lowest_mixture_of_other_formulas": [{"formula": "CaSiO3", "space_group": "P-1", "share_of_atoms": 0.667, "formation_energy_eV_per_atom": -3.277, "structure_is_from": "the Materials Project"}, {"formula": "SrSiO3", "space_group": "C2/c", "share_of_atoms": 0.333, "formation_energy_eV_per_atom": -3.271, "structure_is_from": "the Materials Project"}], "energy_above_that_mixture_meV_per_atom": 2}, "structure": {"cell": {"a": 6.666, "b": 6.673, "c": 9.422, "alpha": 83.03, "beta": 70.14, "gamma": 77.1}, "sites": [["Sr", "2i", 0.1993, 0.0722, 0.1471], ["Ca", "2i", 0.2593, 0.7313, 0.5048], ["Ca", "2i", 0.4387, 0.5647, 0.8302], ["Si", "2i", 0.0159, 0.5566, 0.1963], ["Si", "2i", 0.2185, 0.2298, 0.5177], ["Si", "2i", 0.3457, 0.0959, 0.786], ["O", "2i", 0.007, 0.6428, 0.3583], ["O", "2i", 0.103, 0.2322, 0.8823], ["O", "2i", 0.1262, 0.6205, 0.7648], ["O", "2i", 0.142, 0.1235, 0.4086], ["O", "2i", 0.2592, 0.4767, 0.0918], ["O", "2i", 0.3049, 0.0412, 0.6322], ["O", "2i", 0.3952, 0.8999, 0.8927], ["O", "2i", 0.3944, 0.3729, 0.4435], ["O", "2i", 0.4697, 0.7695, 0.2521]], "relaxed_in": "r²SCAN", "before_relaxation": {"source": "a guess, made by putting other elements into another crystal's structure, and relaxing or resizing it with learned potentials", "space_group": "P-1", "cell": {"a": 6.668, "b": 6.683, "c": 9.428, "alpha": 83.03, "beta": 70.06, "gamma": 77.01}, "sites": [["Sr", "2i", 0.1996, 0.0723, 0.147], ["Ca", "2i", 0.2591, 0.7318, 0.5038], ["Ca", "2i", 0.4368, 0.5658, 0.8307], ["Si", "2i", 0.0166, 0.5561, 0.1973], ["Si", "2i", 0.2195, 0.2299, 0.5172], ["Si", "2i", 0.3444, 0.0969, 0.7864], ["O", "2i", 0.0069, 0.642, 0.3594], ["O", "2i", 0.1008, 0.2327, 0.882], ["O", "2i", 0.1253, 0.6206, 0.764], ["O", "2i", 0.1437, 0.1226, 0.4085], ["O", "2i", 0.2601, 0.4756, 0.0928], ["O", "2i", 0.3049, 0.042, 0.6322], ["O", "2i", 0.3931, 0.9009, 0.8931], ["O", "2i", 0.3954, 0.3727, 0.443], ["O", "2i", 0.4711, 0.7691, 0.2508]]}}, "notes_on_the_results": {"notes": ["Through its 8 O, Sr shares edges with 2 Sr, 3 Ca and 3 Si, and corners with 4 Ca and 4 Si. Through its 8 O, Ca1 shares edges with 2 Sr, 4 Ca and 2 Si, and corners with 6 Si. Through its 6 O, Ca2 shares edges with 1 Sr and 3 Ca, and corners with 4 Sr and 6 Si. Through its 4 O, Si1 shares an edge with 1 Sr, and corners with 2 Sr, 5 Ca and 2 Si (Si–O–Si 121 to 125°). Through its 4 O, Si2 shares edges with 2 Ca, and corners with 1 Sr, 3 Ca and 2 Si (Si–O–Si 121 to 125°). Through its 4 O, Si3 shares edges with 2 Sr, and corners with 1 Sr, 4 Ca and 2 Si (Si–O–Si 121°).", "The relaxed crystal is itself among the listed phases, one built by analogy with a form of Ca₂PbSi₃O₉.", "No moments survive from a start with parallel spins.", "The band gap is direct, at Γ."]}, "run_times": {"relaxation_and_ground_state": ["The learned potential PET-MAD, first guess at the structure, which DFT may not use (30 atoms): 14 s on 4 vCPUs (AMD EPYC).", "r²SCAN single point, 2 runs (30 atoms): 14 s (32 k-points, spin-polarised) and 18 s (120 k-points) on 16 vCPUs (AMD EPYC).", "r²SCAN relaxation (30 atoms, 32 k-points, 5 steps): 15 s on 16 vCPUs (AMD EPYC).", "r²SCAN single point with band energies, 2 runs (30 atoms, 32 k-points): 9 s (bands at 7 k-points) and 24 s (bands at 104 k-points) on 16 vCPUs (AMD EPYC).", "Together these used 22 vCPU-minutes."]}}